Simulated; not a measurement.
{"material": "amorphous Sc₀.₈Y₀.₂O₁.₅ on Si", "family": "amorphous insulators on silicon, germanium and other cubic channels", "design": {"channel": "Si", "host": "Sc", "guest": "Y", "share": 0.2, "nitrogen": 0}, "what": "one cell of amorphous Sc₀.₈Y₀.₂O₁.₅", "formula": "Sc32Y8O60", "method": "Quenched from the melt with the learned potential PET-MAD, which also gave the vibrations, and relaxed with its cell in r²SCAN (our DFT code). The gap with vibrations is from one snapshot, so its difference from the gap at rest is noisy. A gap is at Γ. It passes over one filled level for every 20 anions, and up to as many empty ones that are spread over fewer than ten atoms. Our DFT code is version 0.2.0, and VASP is version 6.6.1, in our patched build r10. PET-MAD gives forces in two ways, as the gradient of its energy and by a quicker direct prediction, which needn't agree with it. This cell was quenched with the gradient, and the glasses in the method's own check against measurements with the direct forces. The optical permittivity is from r²SCAN in VASP.", "check_against_measurements": {"summary": "This method failed its check, against internal photoemission from one group on 12 channels and photoemission from seven groups on silicon. Between channels, a change in the insulator's conduction edge over the channel's valence edge was 0.68 eV off (root mean square), where 0.5 was allowed and predicting no change gives 0.70. A change of insulator was 0.69 eV off for electrons, against 0.64, and 0.87 for holes, against 0.92. Without silica, both were about twice as far off as predicting no change. Against internal photoemission, the conduction edges of insulators other than silica lay 0.5 eV too low on silicon, on average, and 0.5 eV too high on germanium. Barriers for holes were 0.7 eV too high on average, and Al₂O₃'s and HfO₂'s on silicon 0.9 to 2.3 eV too high. Nine of the alloy channels weren't compared, SiGe among them. The channel's gap, which the barrier for electrons subtracts, is unchecked, as are the density, the permittivity and the bonds.", "properties": {}}, "caveats": ["By our own rule, a cell is partly crystallised if its cations' strongest Bragg peak is over half a perfect crystal's. Glassy ones have 0.15 to 0.4 of it, and some lie between.", "The hybrid's gaps of these glasses can miss those of real films by about 2 eV either way. Silica's is 9.9 eV against a measured 8.9 (Afanas'ev and Stesmans, 2000)."], "quench_ps": 13.8, "partly_crystallised": false, "density_g_cm3": 3.939, "optical_permittivity_zz": 4.044, "gap_ev": {"r2scan": 4.322, "hse06": 5.443, "dielectric_dependent_pbe0": 6.168, "dielectric_dependent_pbe0_with_vibrations": 5.9}, "cations": {"Sc": {"anions_around": 5.719, "median_bond_angstrom": 2.085}, "Y": {"anions_around": 6.75, "median_bond_angstrom": 2.339}}, "largest_force_left_ev_angstrom": 0.039, "structure_from_learned_potential": {"lattice_angstrom": [[10.956, 0.0, 0.0], [0.0, 10.956, 0.0], [0.0, 0.0, 10.956]], "sites_fractional": [["O", 0.6327, 0.9606, 0.8373], ["Sc", 0.9272, 0.2563, 0.2372], ["Sc", 0.6885, 0.0871, 0.2298], ["Sc", 0.3272, 0.5692, 0.3516], ["O", 0.253, 0.1659, 0.3911], ["O", 0.897, 0.4958, 0.4851], ["O", 0.0823, 0.057, 0.9644], ["Sc", 0.8862, 0.0989, 0.4982], ["Sc", 0.3665, 0.8218, 0.5017], ["Y", 0.5726, 0.7567, 0.823], ["O", 0.0814, 0.3571, 0.1776], ["O", 0.99, 0.1771, 0.6186], ["Sc", 0.1732, 0.4517, 0.8162], ["Sc", 0.0035, 0.3596, 0.5514], ["O", 0.6061, 0.1617, 0.083], ["O", 0.7415, 0.3736, 0.903], ["O", 0.0052, 0.2543, 0.4006], ["O", 0.3115, 0.9569, 0.3994], ["Sc", 0.3499, 0.6132, 0.6838], ["O", 0.2386, 0.8768, 0.6399], ["Sc", 0.0623, 0.5961, 0.4128], ["Sc", 0.6551, 0.3019, 0.4327], ["O", 0.6048, 0.9308, 0.2056], ["O", 0.1722, 0.0947, 0.7457], ["O", 0.8403, 0.1262, 0.1224], ["Y", 0.4026, 0.5592, 0.9769], ["O", 0.3829, 0.1443, 0.6167], ["Y", 0.5026, 0.0005, 0.0121], ["O", 0.1716, 0.6073, 0.7097], ["Sc", 0.9771, 0.987, 0.1018], ["O", 0.5267, 0.9665, 0.5224], ["O", 0.6343, 0.4691, 0.3773], ["Sc", 0.1834, 0.32, 0.3315], ["O", 0.7668, 0.9988, 0.6008], ["O", 0.57, 0.8029, 0.0224], ["O", 0.7824, 0.185, 0.3625], ["O", 0.3664, 0.6502, 0.1519], ["Sc", 0.6642, 0.8488, 0.5513], ["O", 0.6768, 0.6591, 0.1947], ["O", 0.2192, 0.6966, 0.4693], ["O", 0.1562, 0.5964, 0.2474], ["Y", 0.5862, 0.0943, 0.6876], ["Sc", 0.9653, 0.8388, 0.3475], ["O", 0.9386, 0.6576, 0.2751], ["Y", 0.5848, 0.4006, 0.7695], ["O", 0.1461, 0.44, 0.4662], ["Sc", 0.4484, 0.2841, 0.181], ["O", 0.3762, 0.7129, 0.8448], ["O", 0.9581, 0.2813, 0.9656], ["Sc", 0.9748, 0.713, 0.9082], ["O", 0.099, 0.8847, 0.226], ["O", 0.5063, 0.4154, 0.0762], ["Sc", 0.9133, 0.449, 0.8797], ["O", 0.6468, 0.2663, 0.6049], ["O", 0.3652, 0.0196, 0.8777], ["O", 0.0871, 0.5219, 0.9592], ["O", 0.3441, 0.8987, 0.1472], ["O", 0.8713, 0.5871, 0.0136], ["O", 0.5388, 0.195, 0.3301], ["Sc", 0.3363, 0.1802, 0.7981], ["O", 0.9173, 0.5987, 0.7692], ["O", 0.9695, 0.7272, 0.5118], ["O", 0.587, 0.5712, 0.9015], ["O", 0.0075, 0.8471, 0.7701], ["O", 0.5167, 0.2195, 0.8254], ["Sc", 0.7774, 0.2018, 0.9661], ["Sc", 0.4892, 0.7777, 0.2014], ["Sc", 0.2331, 0.0299, 0.2432], ["Sc", 0.2111, 0.7578, 0.147], ["O", 0.1261, 0.7803, 0.9917], ["Sc", 0.7388, 0.8126, 0.117], ["Y", 0.688, 0.4996, 0.0648], ["O", 0.8594, 0.8567, 0.9769], ["Sc", 0.784, 0.5705, 0.3308], ["O", 0.4576, 0.7129, 0.3728], ["Sc", 0.8231, 0.93, 0.7904], ["O", 0.3674, 0.4625, 0.7927], ["O", 0.011, 0.9752, 0.4627], ["Sc", 0.0069, 0.5247, 0.1391], ["Y", 0.1713, 0.059, 0.5542], ["O", 0.8464, 0.1078, 0.8298], ["Sc", 0.4235, 0.1014, 0.4458], ["O", 0.4008, 0.5243, 0.5252], ["O", 0.7433, 0.7788, 0.7044], ["O", 0.4991, 0.7404, 0.6205], ["O", 0.6651, 0.532, 0.6416], ["O", 0.7226, 0.7027, 0.459], ["O", 0.3097, 0.1705, 0.1324], ["Sc", 0.5631, 0.5932, 0.4995], ["O", 0.0704, 0.1203, 0.1971], ["O", 0.2133, 0.2854, 0.8931], ["O", 0.846, 0.9144, 0.2366], ["Sc", 0.1004, 0.7559, 0.6321], ["Sc", 0.0217, 0.1832, 0.8079], ["Sc", 0.8232, 0.625, 0.6174], ["O", 0.3444, 0.3967, 0.2851], ["Y", 0.1988, 0.9187, 0.8522], ["O", 0.8409, 0.427, 0.2056], ["O", 0.0247, 0.3717, 0.742], ["Sc", 0.1392, 0.2223, 0.0505]]}, "structure_after_r2scan": {"lattice_angstrom": [[10.828, 0.168, 0.223], [0.168, 11.132, 0.243], [0.223, 0.243, 10.887]], "sites_fractional": [["O", 0.6353, 0.9727, 0.8309], ["Sc", 0.9264, 0.257, 0.2378], ["Sc", 0.6841, 0.0879, 0.2473], ["Sc", 0.3408, 0.5623, 0.3282], ["O", 0.2459, 0.1553, 0.3918], ["O", 0.8979, 0.5007, 0.491], ["O", 0.0867, 0.0473, 0.9744], ["Sc", 0.8987, 0.1064, 0.4976], ["Sc", 0.348, 0.7881, 0.4763], ["Y", 0.5593, 0.7777, 0.8287], ["O", 0.0908, 0.3412, 0.1727], ["O", 0.008, 0.1684, 0.6194], ["Sc", 0.1903, 0.4305, 0.7995], ["Sc", 0.0032, 0.3566, 0.5527], ["O", 0.6117, 0.179, 0.0848], ["O", 0.7461, 0.3843, 0.9001], ["O", 0.0013, 0.2605, 0.4011], ["O", 0.3239, 0.9484, 0.3986], ["Sc", 0.3442, 0.6383, 0.6948], ["O", 0.2309, 0.8232, 0.6299], ["Sc", 0.0673, 0.5914, 0.4126], ["Sc", 0.6503, 0.312, 0.4266], ["O", 0.5775, 0.9537, 0.1997], ["O", 0.1769, 0.0546, 0.7485], ["O", 0.8364, 0.1308, 0.1326], ["Y", 0.3839, 0.5639, 0.9826], ["O", 0.3923, 0.12, 0.6096], ["Y", 0.5176, 0.0295, 0.9982], ["O", 0.1747, 0.5875, 0.6963], ["Sc", 0.9666, 0.9927, 0.112], ["O", 0.5838, 0.0082, 0.4839], ["O", 0.6345, 0.4839, 0.3822], ["Sc", 0.1863, 0.3187, 0.3324], ["O", 0.7829, 0.0067, 0.613], ["O", 0.565, 0.8221, 0.0252], ["O", 0.7815, 0.1908, 0.3683], ["O", 0.36, 0.6544, 0.1557], ["Sc", 0.6672, 0.8585, 0.5503], ["O", 0.6975, 0.6609, 0.1876], ["O", 0.2141, 0.7085, 0.3819], ["O", 0.1585, 0.5525, 0.2403], ["Y", 0.5993, 0.1076, 0.6711], ["Sc", 0.9494, 0.838, 0.3625], ["O", 0.9528, 0.6667, 0.2793], ["Y", 0.5798, 0.404, 0.7796], ["O", 0.1504, 0.4324, 0.472], ["Sc", 0.454, 0.2794, 0.1684], ["O", 0.3574, 0.7272, 0.8548], ["O", 0.9625, 0.2785, 0.9695], ["Sc", 0.9519, 0.7243, 0.9302], ["O", 0.0755, 0.8892, 0.231], ["O", 0.5038, 0.4215, 0.067], ["Sc", 0.9263, 0.4485, 0.8757], ["O", 0.6427, 0.2874, 0.6051], ["O", 0.3728, 0.9923, 0.8808], ["O", 0.1163, 0.4861, 0.9534], ["O", 0.3047, 0.8917, 0.1436], ["O", 0.8843, 0.5705, 0.0093], ["O", 0.5391, 0.2093, 0.3261], ["Sc", 0.3363, 0.1438, 0.7878], ["O", 0.9307, 0.6148, 0.7685], ["O", 0.9763, 0.7227, 0.5207], ["O", 0.5779, 0.5929, 0.9089], ["O", 0.0047, 0.8508, 0.7932], ["O", 0.5089, 0.2075, 0.8263], ["Sc", 0.7852, 0.2122, 0.9719], ["Sc", 0.4598, 0.8032, 0.1878], ["Sc", 0.2212, 0.025, 0.2467], ["Sc", 0.1822, 0.7445, 0.1819], ["O", 0.1089, 0.7449, 0.0141], ["Sc", 0.7218, 0.8295, 0.1362], ["Y", 0.6855, 0.5127, 0.06], ["O", 0.848, 0.8652, 0.9987], ["Sc", 0.7952, 0.5725, 0.3255], ["O", 0.4749, 0.7166, 0.353], ["Sc", 0.8212, 0.9402, 0.7891], ["O", 0.377, 0.4762, 0.7961], ["O", 0.0147, 0.9744, 0.4597], ["Sc", 0.0266, 0.5074, 0.1277], ["Y", 0.1769, 0.0286, 0.5568], ["O", 0.8532, 0.11, 0.8405], ["Sc", 0.4294, 0.0937, 0.4324], ["O", 0.3851, 0.5792, 0.5221], ["O", 0.742, 0.785, 0.7099], ["O", 0.503, 0.77, 0.6102], ["O", 0.6536, 0.5436, 0.6493], ["O", 0.7313, 0.7125, 0.4609], ["O", 0.3161, 0.1636, 0.1272], ["Sc", 0.5661, 0.6121, 0.4965], ["O", 0.065, 0.119, 0.1982], ["O", 0.2105, 0.2554, 0.8674], ["O", 0.8191, 0.9245, 0.2617], ["Sc", 0.0693, 0.7333, 0.6685], ["Sc", 0.0336, 0.1711, 0.8074], ["Sc", 0.8168, 0.6272, 0.6219], ["O", 0.3546, 0.3879, 0.2876], ["Y", 0.2042, 0.8936, 0.8809], ["O", 0.8492, 0.4304, 0.2121], ["O", 0.0264, 0.3659, 0.7383], ["Sc", 0.1434, 0.2144, 0.0457]]}, "run_times": ["r²SCAN and HSE06 on the channel's crystal in our DFT code (8 atoms): 26 s on 16 vCPUs (Intel Xeon).", "melt and quench of the insulator on the channel with PET-MAD, 10 runs (219 atoms): 789 to 1,139 s each on 16 vCPUs (AMD EPYC).", "r²SCAN relaxation of the stack in our DFT code, 10 runs (219 atoms): 99 to 180 s each on 16 vCPUs (AMD EPYC, Intel Xeon).", "melt, quench and vibrations of the glass with PET-MAD, on its energy's gradient, 6 runs (100 atoms): 3,482 to 4,461 s each on 4 vCPUs (AMD EPYC).", "r²SCAN relaxation of the glass in our DFT code, 6 runs (100 atoms): 92 to 617 s each on 16 vCPUs (AMD EPYC, Intel Xeon).", "levels of the glass in our DFT code, once with HSE06 and twice with dielectric-dependent PBE0, 6 runs (100 atoms): 216 to 330 s each on 16 vCPUs (AMD EPYC, Intel Xeon)."]}